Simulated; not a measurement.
{"material": "amorphous Al₇₄Y₁₆B₁₀ oxynitride with 49% N", "nominal_atomic_percent": {"Al": 33.56, "B": 4.54, "N": 26.78, "O": 27.87, "Y": 7.26}, "how_its_cells_were_made": "The learned potential PET-MAD-S 1.6 cooled 6 melts of about 97 atoms (starting temperature 3600 to 4200 K) at 99 to 110 K/ps, with its pressure corrected to DFT's, to 45% of their starting temperature, and then to 300 K in a few ps. VASP, in r²SCAN+rVV10 without spin, then relaxed each glass's atoms and volume at 0 K. Springs kept the hot anions from pairing. So fast a quench leaves more disorder than a real glass has, and the composition may really crystallise or unmix.", "caution": "Some of these results are doubtful; see the notes after them.", "cell": "Number 6 of 6. One cell's values scatter about the glass's.", "atoms_in_the_cell": {"Al": 33, "B": 4, "N": 26, "O": 27, "Y": 7}, "structure": {"method": "A learned potential's quench, last relaxed in r²SCAN+rVV10 by our DFT code.", "cubic_cell_side_angstrom": 10.487, "positions_angstrom": {"Al": [[9.48, 9.51, 0.86], [9.21, 6.56, 1.76], [0.48, 0.06, 3.54], [1.39, 8.02, 1.92], [8.79, 10.4, 8.65], [4.41, 0.29, 9.85], [7.89, 4.93, 0.37], [8.4, 4.13, 3.35], [6.57, 9.64, 1.56], [2.92, 2.61, 3.27], [4.67, 7.52, 2.39], [6.8, 5.47, 7.99], [8.45, 7.46, 9.5], [6.15, 5.59, 3.0], [6.24, 8.93, 7.68], [2.69, 8.24, 9.64], [10.37, 7.52, 4.36], [5.58, 2.86, 5.04], [5.83, 1.44, 8.0], [2.73, 7.68, 6.18], [3.31, 4.72, 1.83], [0.14, 1.69, 7.51], [0.54, 2.93, 4.68], [1.18, 10.45, 0.26], [8.29, 2.76, 8.9], [8.33, 3.44, 6.16], [2.22, 5.36, 5.22], [3.71, 6.15, 8.06], [7.04, 8.32, 4.58], [0.85, 4.92, 2.51], [5.36, 6.09, 5.39], [5.51, 7.06, 10.0], [4.3, 3.45, 8.11]], "B": [[3.14, 8.81, 4.04], [8.04, 6.18, 5.49], [1.96, 3.43, 7.25], [8.21, 0.08, 2.78]], "N": [[10.16, 9.99, 9.75], [3.22, 9.26, 5.28], [0.54, 9.65, 1.9], [2.45, 4.55, 3.46], [1.59, 1.49, 4.05], [7.65, 1.25, 8.06], [7.76, 5.49, 2.21], [7.13, 6.18, 9.71], [7.71, 3.18, 0.05], [1.17, 6.92, 5.5], [1.55, 3.85, 5.96], [2.23, 7.62, 7.99], [1.93, 1.97, 7.61], [0.27, 6.73, 2.69], [3.73, 6.14, 6.12], [8.14, 0.2, 1.33], [6.91, 6.27, 6.37], [10.15, 3.65, 3.13], [3.05, 8.24, 2.81], [2.82, 10.01, 10.09], [5.73, 7.19, 3.88], [4.91, 2.43, 6.71], [4.66, 2.15, 9.45], [2.59, 4.33, 8.32], [8.61, 7.32, 4.87], [7.24, 9.71, 3.36]], "O": [[7.25, 2.36, 5.32], [4.75, 5.73, 1.85], [0.99, 1.66, 0.77], [3.71, 2.99, 1.63], [5.65, 4.55, 4.38], [5.23, 10.27, 8.3], [5.7, 8.12, 1.03], [4.34, 2.02, 4.11], [7.77, 8.89, 8.66], [8.7, 7.94, 0.76], [5.29, 7.62, 8.3], [5.41, 0.24, 0.84], [6.76, 9.34, 6.06], [9.24, 0.79, 3.44], [1.79, 4.71, 0.87], [5.15, 4.97, 8.28], [9.64, 5.42, 0.4], [1.45, 7.56, 0.24], [9.77, 6.91, 8.5], [0.01, 9.31, 4.73], [3.76, 6.7, 9.95], [7.36, 2.85, 2.72], [7.9, 4.07, 7.73], [9.88, 0.04, 7.16], [10.03, 2.61, 8.89], [8.48, 4.83, 5.07], [9.77, 2.39, 5.98]], "Y": [[0.93, 5.8, 9.5], [0.18, 8.31, 7.16], [8.3, 0.43, 5.54], [5.92, 2.33, 1.15], [3.15, 1.06, 5.87], [2.36, 2.64, 10.0], [9.4, 2.22, 1.36]]}}, "density": {"method": "The volume that VASP's r²SCAN+rVV10 gave after the learned potential's quench.", "known_error": "It was 4% from the measured density (root mean square) in 45 oxide glasses and dense films.", "g_per_cm3": 3.39}, "thermal_conductivity": {"method": "Calculated by the harmonic theory of Allen and Feldman, in r²SCAN+rVV10 without spin, by our plane-wave PAW DFT code. That relaxed the cell's atoms again at its volume, to 0.003 eV/Å, and found its force constants by perturbation theory, at 500 eV and Γ. They were interpolated to 4×4×4 wavevectors, with the long-ranged forces of the Born charges. A mode's diffusivity sums its couplings to the others by the heat flux, and we gave that sum's delta function a Gaussian's standard deviation of 1.6 meV, which is four spacings of the lower half of the modes. The modes have Bose–Einstein statistics, and the structure is frozen at every temperature. Anharmonicity, the long free paths of sound waves, any electrons' heat and a film's interfaces are left out.", "known_error": "It usually reads low, and it failed its check on films. For about 55 bulk oxide glasses at room temperature, it gave a median 0.8 of the measured value, and 0.65 to 1.1 for eight in ten. About a quarter of those were measured as diffusivities, which we multiplied by our own heat capacities. For 19 oxide and nitride films the median was 0.8 too, but that range was 0.5 to 1.6, and it predicted the changes between one laboratory's films no better than assuming none. In–Zn and In–Ga–Zn oxides read 0.45 to 0.75, and no oxide of Hf or Zr could be checked. Other temperatures are nearly unchecked, and the cold values can be much lower still, as Si₃N₄'s was at 100 K.", "at_300_k_w_per_m_k": 1.09, "along_x_y_and_z_at_300_k_w_per_m_k": [1.1, 1.06, 1.11], "by_temperature_w_per_m_k": {"100 K": 0.452, "150 K": 0.689, "200 K": 0.866, "250 K": 0.996, "300 K": 1.09, "400 K": 1.21, "500 K": 1.28, "600 K": 1.33}}, "dielectric_response": {"method": "Perturbation theory in r²SCAN+rVV10 by our DFT code, on a shifted 2×2×2 mesh, with the ions' part from the harmonic modes at Γ. One soft mode can dominate that part in a cell.", "known_error": "These weren't themselves checked against measurements. In 356 oxide cells both constants were a median 2% above those of a method in VASP, whose static constant erred by about 25% against measured oxides. That one was 1.6 to 1.8 times too high for five of nine films with much La or Zr, and only 0.4 to 0.6 of the four highest measured constants, those of Nb₂O₅, SrTa₂O₆, LaLuO₃ and a bismuth borate.", "electronic_dielectric_constant": 3.68, "static_dielectric_constant": 11.4, "mean_born_charges_e": {"Al": 2.61, "B": 1.7, "N": -2.36, "O": -2.11, "Y": 3.61}}, "notes_on_the_results": {"caution": ["In this cell, as last relaxed in r²SCAN+rVV10 by our DFT code, boron has only two neighbours within 2 Å at 1 of 4 sites. The learned potential's fast quench often leaves such atoms, which a real glass needn't have. In r²SCAN+rVV10, cells with them typically have a harmonic mode at 1,800 to 2,100 cm⁻¹, which cells without them lack."]}, "run_times": ["r²SCAN+rVV10 relaxation, perturbation theory with a field and Allen–Feldman sums in our DFT code (97 atoms): 400 s on 16 vCPUs (AMD EPYC)."]}